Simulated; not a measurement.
{"material": "FeB₄ on 4H-SiC(0001)", "family": "contacts to silicon carbide", "design": {"semiconductor": "4H-SiC", "face": "(0001)", "contact": "FeB4"}, "name": "FeB₄ on 4H-SiC(0001)", "semiconductor": "4H-SiC", "semiconductor_face": "(0001)", "contact": "FeB4", "contact_structure": "relaxed from COD 1512396", "contact_space_group": "Pnnm", "spin": "none, so any magnetic order is left out", "terminating_element": null, "segregated_element": null, "method": "Periodic cells of alternating semiconductor and contact, each with two interfaces and its own orientation of the contact, which takes the strain. The learned potential PET-MAD chose each cell's endings and arrangement. Our DFT code then relaxed all but the semiconductor's middle in r²SCAN (PAW, 480 eV). A barrier joins r²SCAN's Fermi level to the bulk's HSE06 band edges through the electrostatic potential in that middle, with spin–orbit coupling in the valence edge. It is the named face's, and the interface energy is the mean of that face's and the opposite one's. The interface energy is against the bulk semiconductor and the strained contact, whose strain energy is the learned potential's, at the chemical potentials given, which are in the middle of any range that is left free, and against the pure element for any added atoms. That with no reservoir has each cell at the potentials that favour it least, of those that the two crystals allow. A relaxation has settled once its forces are under 0.12 eV/Å and the next step promises under 0.03 eV, or once they are under 0.35 eV/Å and two steps have gained under 0.03 eV.", "check_against_measurements": {"summary": "This method failed its comparison with measurements on such contacts. Against 8 published barriers of cleanly laid or reacted contacts on bare 6H-SiC, it was 0.39 eV off (root mean square), and 0.18 eV too high on average. Seven more, on oxygen-covered 3C-SiC, were 0.71 eV too low. Over all 15, the difference between two contacts was 0.51 eV off, which is worse than the 0.41 eV of predicting none, and had the right sign in only 12 of 23 pairs that differ by 0.2 eV or more. Most compounds, and interface energies, are unchecked. The calculated gaps are 0.11 to 0.14 eV under the measured ones in Hara's thesis (Kyoto University). So these values are this method's, and aren't known to be a real contact's.", "properties": {}}, "notes": ["with one cell, the barrier is that of the arrangement found, and another search could give a different one", "on this polar face the barrier is rough, as the potential's slope in the semiconductor's middle is followed in a straight line to the face", "every interface is clean and at 0 K; the search lets the outer 3 to 4 Å of each crystal mix, which for a reactive metal can take up most or all of the contact, as that may be only 11 Å thick", "the search is short and can miss the lowest arrangement, and the barriers have no image lowering or band bending", "the k-mesh is shifted to leave out the zone's centre, so states at a band's very edge aren't sampled; a negative barrier means that the Fermi level lies in the band, and its size is rough", "VASP supplied the band edges' small steps from the k-mesh to the true extrema, and the spin–orbit shift", "the search could add or remove outer atoms, so the element that meets the contact needn't be the one that usually ends this face"], "electron_barrier_eV": 0.31, "hole_barrier_eV": 2.83, "hse06_band_gap_eV": 3.14, "interface_energy_J_per_m2": 2.04, "interface_energy_with_no_reservoir_J_per_m2": 2.66, "values_are": "means over the cells", "cells_without_a_result": 0, "barrier_standard_error_eV": 0.27, "barrier_standard_error_is": "from the 0.27 eV by which such a contact's cells usually scatter", "chemical_potentials_against_the_elements_eV": {"Si": -0.36, "C": -0.36, "Fe": -0.23, "B": -0.06}, "cells": [{"contact_face": "(100)", "contact_strains_percent": [2.6, 1.5], "area_angstrom2": 32.8, "formula": "C32B40Fe15Si36", "electron_barrier_eV": 0.31, "hole_barrier_eV": 2.83, "interface_energy_J_per_m2": 2.04, "rough_electron_barrier_at_the_opposite_face_eV": 1.66, "k_mesh": [6, 6, 1], "largest_force_eV_per_angstrom": 0.084, "relaxation_settled": true, "thickest_mixed_layer_angstrom": 0.0, "contact_atoms": 55, "contact_atoms_over_3.6_angstrom_from_the_semiconductors": 32, "structure_from_the_learned_potential": {"lattice_angstrom": [[6.152, 0.0, 0.0], [-3.076, 5.327, 0.0], [-3.076, 1.547, 34.449]], "species": ["B", "B", "Fe", "Fe", "B", "B", "B", "B", "B", "B", "B", "B", "Fe", "Fe", "Fe", "Si", "Si", "Si", "Si", "C", "C", "C", "C", "Si", "Si", "Si", "Si", "C", "C", "C", "C", "Si", "Si", "Si", "Si", "C", "C", "C", "C", "Si", "Si", "Si", "Si", "C", "C", "C", "C", "Si", "Si", "Si", "Si", "C", "C", "C", "C", "Si", "Si", "Si", "Si", "C", "C", "C", "C", "Si", "Si", "Si", "Si", "C", "C", "C", "C", "Si", "Si", "Si", "Si", "C", "C", "C", "C", "Si", "Si", "Si", "Si", "Fe", "Fe", "Fe", "Fe", "B", "B", "B", "B", "B", "B", "B", "B", "Fe", "Fe", "B", "B", "B", "B", "B", "B", "B", "B", "Fe", "Fe", "B", "B", "B", "B", "B", "B", "B", "B", "Fe", "Fe", "B", "B", "B", "B", "B", "B"], "cartesian_positions_angstrom": [[-1.535, 4.143, -14.213], [1.541, 4.147, -14.201], [4.614, 0.72, -13.487], [1.543, 0.767, -13.426], [-1.537, 2.736, -12.705], [1.54, 2.726, -12.558], [-1.535, 4.451, -12.275], [0.034, 1.759, -12.226], [3.046, 1.76, -12.22], [1.539, 4.447, -12.068], [-0.013, 0.026, -12.108], [3.094, 0.026, -12.104], [3.225, 3.462, -11.244], [-0.143, 3.462, -11.244], [4.616, 1.122, -11.099], [1.539, 4.438, -9.834], [-1.536, 4.636, -9.746], [2.855, 1.679, -9.729], [0.219, 1.687, -9.727], [1.537, 4.44, -7.918], [-1.539, 4.442, -7.861], [0.016, 1.77, -7.852], [3.059, 1.77, -7.852], [4.613, 0.888, -7.269], [3.07, 3.551, -7.261], [0.004, 3.552, -7.261], [1.538, 0.882, -7.19], [0.002, 3.553, -5.361], [1.538, 0.885, -5.323], [3.073, 3.553, -5.361], [4.614, 0.885, -5.366], [1.538, 4.44, -4.726], [3.079, 1.776, -4.722], [-1.538, 4.434, -4.72], [-0.004, 1.776, -4.722], [1.538, 4.44, -2.836], [3.076, 1.776, -2.836], [-1.538, 4.44, -2.836], [0.0, 1.776, -2.836], [0.0, 0.0, -2.205], [-1.538, 2.664, -2.205], [3.076, 0.0, -2.205], [1.538, 2.664, -2.205], [0.0, 0.0, -0.312], [-1.538, 2.664, -0.312], [3.076, 0.0, -0.312], [1.538, 2.664, -0.312], [1.538, 4.44, 0.312], [3.076, 1.776, 0.312], [-1.538, 4.44, 0.312], [0.0, 1.776, 0.312], [1.538, 4.44, 2.199], [3.076, 1.776, 2.199], [-1.538, 4.44, 2.199], [0.0, 1.776, 2.199], [0.0, 3.552, 2.83], [1.538, 0.888, 2.83], [3.076, 3.552, 2.83], [4.614, 0.888, 2.83], [0.001, 3.553, 4.736], [1.539, 0.889, 4.737], [3.076, 3.552, 4.735], [4.614, 0.889, 4.738], [1.539, 4.44, 5.339], [3.076, 1.777, 5.344], [-1.538, 4.44, 5.339], [0.001, 1.778, 5.343], [1.541, 4.44, 7.248], [-1.539, 4.44, 7.248], [0.001, 1.78, 7.257], [3.077, 1.779, 7.258], [0.001, 5.324, 7.851], [-3.075, 5.33, 7.858], [1.538, 2.669, 7.863], [-1.536, 2.67, 7.862], [-0.001, 5.324, 9.74], [3.076, 5.327, 9.758], [1.534, 2.686, 9.809], [-1.537, 2.687, 9.808], [3.076, 1.76, 10.348], [-0.001, 1.782, 10.378], [1.541, 4.442, 10.394], [-1.54, 4.443, 10.398], [3.085, 0.014, 11.905], [-0.004, 0.127, 11.929], [1.655, 2.233, 12.205], [4.5, 2.234, 12.21], [-1.54, 4.229, 12.692], [1.544, 4.225, 12.699], [0.0, 3.353, 12.943], [3.077, 3.403, 13.039], [1.552, 0.631, 13.245], [4.6, 0.63, 13.254], [-0.0, 1.659, 13.514], [3.074, 1.672, 13.628], [-0.005, 4.977, 14.317], [3.078, 4.986, 14.328], [0.001, 3.05, 15.028], [3.076, 3.038, 15.052], [0.002, 1.395, 15.344], [3.074, 1.379, 15.389], [-1.536, 4.003, 15.462], [1.539, 4.004, 15.461], [1.534, 0.369, 15.789], [4.619, 0.37, 15.782], [4.619, 2.325, 16.562], [1.532, 2.328, 16.566], [-1.538, 4.302, 17.297], [1.537, 4.298, 17.298], [1.537, 0.65, 17.648], [4.617, 0.647, 17.641], [3.083, 3.313, 17.697], [-0.002, 3.316, 17.7], [-0.005, 1.639, 18.028], [3.081, 1.64, 18.029], [3.072, 4.998, 18.778], [0.004, 5.002, 18.777], [3.086, 3.034, 19.53], [-0.008, 3.035, 19.53], [0.001, 1.347, 19.882], [3.08, 1.348, 19.886], [-1.536, 4.047, 20.018], [1.541, 4.011, 19.96]]}, "structure_relaxed_in_r2scan": {"lattice_angstrom": [[6.152, 0.0, 0.0], [-3.076, 5.327, 0.0], [-3.075, 1.478, 34.446]], "species": ["B", "B", "Fe", "Fe", "B", "B", "B", "B", "B", "B", "B", "B", "Fe", "Fe", "Fe", "Si", "Si", "Si", "Si", "C", "C", "C", "C", "Si", "Si", "Si", "Si", "C", "C", "C", "C", "Si", "Si", "Si", "Si", "C", "C", "C", "C", "Si", "Si", "Si", "Si", "C", "C", "C", "C", "Si", "Si", "Si", "Si", "C", "C", "C", "C", "Si", "Si", "Si", "Si", "C", "C", "C", "C", "Si", "Si", "Si", "Si", "C", "C", "C", "C", "Si", "Si", "Si", "Si", "C", "C", "C", "C", "Si", "Si", "Si", "Si", "Fe", "Fe", "Fe", "Fe", "B", "B", "B", "B", "B", "B", "B", "B", "Fe", "Fe", "B", "B", "B", "B", "B", "B", "B", "B", "Fe", "Fe", "B", "B", "B", "B", "B", "B", "B", "B", "Fe", "Fe", "B", "B", "B", "B", "B", "B"], "cartesian_positions_angstrom": [[-1.538, 4.166, -14.217], [1.537, 4.157, -14.162], [4.612, 0.758, -13.504], [1.538, 0.771, -13.419], [-1.538, 2.721, -12.654], [1.538, 2.738, -12.545], [-1.538, 4.445, -12.264], [0.037, 1.748, -12.165], [3.038, 1.748, -12.164], [1.538, 4.482, -12.007], [0.013, 0.035, -12.062], [3.063, 0.035, -12.062], [3.211, 3.475, -11.21], [-0.136, 3.474, -11.21], [4.614, 1.032, -11.081], [1.537, 4.415, -9.81], [-1.538, 4.543, -9.745], [2.889, 1.731, -9.745], [0.188, 1.73, -9.745], [1.537, 4.436, -7.894], [-1.537, 4.446, -7.856], [0.015, 1.773, -7.854], [3.061, 1.772, -7.854], [4.614, 0.885, -7.279], [3.069, 3.552, -7.262], [0.007, 3.552, -7.259], [1.538, 0.887, -7.207], [0.001, 3.553, -5.351], [1.538, 0.887, -5.326], [3.074, 3.553, -5.354], [4.614, 0.887, -5.363], [1.538, 4.442, -4.734], [3.079, 1.777, -4.732], [-1.538, 4.438, -4.729], [-0.004, 1.776, -4.732], [1.538, 4.44, -2.836], [3.076, 1.776, -2.836], [-1.538, 4.44, -2.836], [0.0, 1.776, -2.836], [0.0, 0.0, -2.205], [-1.538, 2.664, -2.205], [3.076, 0.0, -2.205], [1.538, 2.664, -2.205], [0.0, 0.0, -0.312], [-1.538, 2.664, -0.312], [3.076, 0.0, -0.312], [1.538, 2.664, -0.312], [1.538, 4.44, 0.312], [3.076, 1.776, 0.312], [-1.538, 4.44, 0.312], [0.0, 1.776, 0.312], [1.538, 4.44, 2.199], [3.076, 1.776, 2.199], [-1.538, 4.44, 2.199], [0.0, 1.776, 2.199], [0.0, 3.552, 2.83], [1.538, 0.888, 2.83], [3.076, 3.552, 2.83], [4.614, 0.888, 2.83], [-0.0, 3.553, 4.73], [1.538, 0.89, 4.732], [3.076, 3.552, 4.73], [4.614, 0.89, 4.733], [1.538, 4.44, 5.348], [3.076, 1.778, 5.351], [-1.538, 4.441, 5.348], [0.0, 1.778, 5.35], [1.538, 4.443, 7.242], [-1.537, 4.444, 7.243], [0.001, 1.78, 7.248], [3.076, 1.779, 7.25], [0.001, 5.329, 7.869], [-3.076, 5.33, 7.866], [1.538, 2.67, 7.872], [-1.537, 2.67, 7.87], [0.002, 5.342, 9.742], [3.074, 5.339, 9.74], [1.538, 2.696, 9.782], [-1.539, 2.695, 9.775], [3.077, 1.78, 10.393], [-0.001, 1.778, 10.388], [1.537, 4.45, 10.388], [-1.537, 4.448, 10.376], [3.061, 0.016, 11.909], [0.019, 0.012, 11.914], [1.534, 2.206, 12.266], [4.621, 2.208, 12.265], [-1.535, 4.192, 12.744], [1.538, 4.199, 12.716], [0.003, 3.341, 12.99], [3.075, 3.341, 12.983], [1.538, 0.593, 13.282], [4.615, 0.592, 13.261], [-0.0, 1.612, 13.598], [3.076, 1.611, 13.59], [0.011, 4.926, 14.381], [3.063, 4.927, 14.385], [0.0, 2.988, 15.103], [3.076, 2.99, 15.105], [0.0, 1.34, 15.368], [3.075, 1.341, 15.364], [-1.538, 3.95, 15.476], [1.538, 3.946, 15.487], [1.538, 0.318, 15.793], [4.613, 0.319, 15.795], [4.613, 2.275, 16.589], [1.537, 2.274, 16.595], [-1.537, 4.228, 17.339], [1.537, 4.225, 17.348], [1.538, 0.583, 17.653], [4.612, 0.578, 17.648], [3.082, 3.243, 17.744], [-0.008, 3.243, 17.744], [-0.005, 1.564, 18.034], [3.08, 1.564, 18.034], [3.077, 4.941, 18.786], [-0.002, 4.941, 18.787], [3.089, 2.983, 19.575], [-0.014, 2.984, 19.575], [0.008, 1.289, 19.916], [3.068, 1.289, 19.917], [-1.538, 3.99, 20.064], [1.538, 3.972, 20.004]]}}], "notes_on_the_results": {"notes": ["the search could add or remove atoms at the chemical potentials given, as if from a reservoir, and the interface energy includes what that gained; had the two crystals been their only source, with pure elements left over, the same cells would give 2.66 J/m², or less if those elements reacted in turn"]}, "run_times": ["structure search with the learned potential PET-MAD, 2 runs (123 to 196 atoms): 910 to 1,557 s each on 16 vCPUs (AMD EPYC).", "r²SCAN relaxation in our DFT code (123 atoms): 307 s on 16 vCPUs (AMD EPYC).", "r²SCAN single point in our DFT code (123 atoms): 322 s on 16 vCPUs (AMD EPYC)."]}